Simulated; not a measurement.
{"formula": "Ca3Pd2Au2Ge4", "space_group": "Immm", "property": "Bader charges", "method": {"name": "r²SCAN, with Bader's analysis of the density", "program": "our DFT code", "known_error": "In our tests on over 100 crystals, our DFT code's and VASP's mean charges of an element differed by 0.01 e in the median, and by about 0.3 e at most, in perchlorates, where our DFT code's match a calculation with all the electrons."}, "notes": ["Sites are numbered by element in the order of the structure's list, and are given only where an element's atoms differ by 0.05 e or more.", "A Bader charge is not an oxidation state: in a salt it's usually smaller, and in an alloy it also counts how the atoms share the space.", "Our own script averages the atoms' charges, and gives any maximum of the density on a bond between two like atoms of a non-metal or metalloid to those atoms.", "Electrons between the atoms, as in an electride, count as an atom's unless the density has a maximum there.", "The values leave out spin–orbit coupling."], "values": {"mean_charges_e": {"Ca": 1.46, "Pd": -0.62, "Au": -1.12, "Ge": -0.22}, "charges_of_unlike_sites_e": {"Ge1": -0.46, "Ge2": 0.01}, "mean_basin_volumes_Å3": {"Ca": 14.2, "Pd": 20.6, "Au": 30.1, "Ge": 21.7}}, "structure": {"cell": {"a": 4.256, "b": 4.38, "c": 24.786}, "sites": [["Ca", "2a", 0, 0, 0], ["Ca", "4j", 0.5, 0, 0.3517], ["Pd", "4i", 0, 0, 0.2507], ["Au", "4j", 0.5, 0, 0.0977], ["Ge", "4i", 0, 0, 0.4512], ["Ge", "4j", 0.5, 0, 0.1991]], "relaxed_in": "r²SCAN", "starting_structure": "a calculated one from the Open Quantum Materials Database"}, "ground_state": {"method": "r²SCAN", "program": "our DFT code", "energy_above_hull_meV_per_atom": 31, "magnetic_order": "none"}, "run_times": {"this_property": ["Our DFT code, r²SCAN single point with Bader charges (11 atoms, 400 k-points): 73 s on 4 vCPUs (Intel Xeon)."]}}